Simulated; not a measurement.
{"formula": "V2CoRh9", "space_group": "P4/mmm", "property": "magnetocrystalline anisotropy and orbital moments", "method": {"name": "r²SCAN with spin–orbit coupling, in the projected form, by second variation, summed by tetrahedra", "program": "dft", "known_error": "On 20 ferromagnetic metals in our tests, given their measured structures and orders, it had the measured easy direction for 16 and the anisotropy constant within a factor of two for 10, but another order can reverse its sign. r²SCAN has no unique form for spins that can tilt. On 60 random magnets with small cells, in the DFT code but with smearing, older PAW data and coarser k-meshes, the spin–orbit part in its multicollinear form, which we trust less, differed from the projected form's by a median of 21%, and had the other sign for 6. In the projected form, second variation came within 10% of self-consistent runs for 56 of the 58 of those that had both."}, "notes": ["In the calculated order, spins are opposed in half of the Co–Co pairs at 3.77 Å and in all at 5.33 Å. The real crystal's pattern can be another.", "The anisotropy is for 0 K, and includes the dipolar energy. We haven't tested the orbital moments against measurements.", "An element's sites are numbered as they come in the structure.", "The remaining notes are on the crystal's structure and ground state.", "r²SCAN puts the magnetic metals Cr, Fe and Co too low in energy beside many of their compounds, so one that has been made can seem unstable, most of all where that element is among its competing phases.", "r²SCAN can give a metal moments that are too large, or that the real one lacks, and can choose the wrong order."], "structure": {"cell": {"a": 3.77, "c": 11.3}, "sites": [["V", "2g", 0, 0, 0.3292], ["Co", "1a", 0, 0, 0], ["Rh", "1c", 0.5, 0.5, 0], ["Rh", "2e", 0, 0.5, 0.5], ["Rh", "2h", 0.5, 0.5, 0.3344], ["Rh", "4i", 0, 0.5, 0.1693]], "relaxed_in": "r²SCAN", "starting_structure": "a calculated one from the Alexandria database"}, "values": {"anisotropy_constant_MJ_per_m3": 0.15, "anisotropy_energy_meV_per_magnetic_atom": 0.15, "easy_axis": "a", "hard_axis": "c", "direction_is_clear_of_the_k_point_error": true, "orbital_moments_μB": {"spins along a": {"Co": 0.094, "Rh4": 0.004}, "spins along b": {"Co": 0.101, "Rh4": 0.005}}}, "ground_state": {"method": "r²SCAN", "program": "dft", "energy_above_hull_meV_per_atom": 20, "magnetic_order": "antiferromagnetic"}, "notes_on_the_results": {"notes": ["Spin–orbit coupling is added to the collinear state by second variation. In r²SCAN the spin moments within atomic spheres are V ±0.12; Co ±2.24; Rh4 ±0.08 and 0.00 μB.", "The easiest direction is a. Spins along b cost 0.151 meV per magnetic atom more, and along c, the hardest, 0.481. The barrier between the first two is K = 0.151 MJ/m³, to within about 0.037 from the k-points and how they are summed. The order has less symmetry than the crystal, and this is for the domain whose spins are reversed by the shortest step along b and kept by that along a.", "In meV per magnetic atom, the energy along b less that along a is made of +0.048 from spin–orbit coupling in second variation with smearing, +0.073 from removing the smearing and +0.030 from the dipolar fields between the atoms (without a sample's shape). Half the change in each element's spin–orbit energy is V −0.002, Co −0.023, Rh +0.093. That splits what two elements cause together equally between them, and would add up to the first part if second order were exact. Here the shares add up to +0.067, which is far from it, so they are at best a rough guide to which element causes the anisotropy.", "Orbital moments are means over a site's atoms, projected on orthogonalised (Löwdin) atomic orbitals, in second variation, and positive where parallel to the atom's spin.", "The dipolar part is summed over the spin density of the run without spin–orbit coupling. It leaves out each atom's field on itself, taking an atom to be all the points that lie nearest to it.", "In its projected form, r²SCAN sees the spin density only along the direction that is being tested, so a tilt of the spins away from that direction has no exchange field.", "The finest k-mesh has 1,200 points. The directions' energies are summed on it by tetrahedra, which have no smearing but converge more slowly with the k-mesh. The density, the spin and orbital moments and the elements' shares have a Gaussian smearing of 0.1 eV. The PAW data and the cutoff, of 561 eV, are the defaults of the DFT code."]}, "run_times": {"this_property": ["r²SCAN single point (24 atoms, 150 k-points, spin-polarised): 52 s on 16 vCPUs (Intel Xeon).", "NumPy and SciPy, dipolar sum over the spin density: 11 s on 16 vCPUs (Intel Xeon).", "r²SCAN single point with force-theorem magnetic anisotropy, continued from the converged state (24 atoms, 150 k-points, 1,200-point k-mesh for the non-self-consistent bands, spin-polarised): 9.2 min on 16 vCPUs (Intel Xeon).", "Together these used 2.7 vCPU-hours."]}}